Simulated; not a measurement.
{"material": "amorphous Ti₀.₇Hf₀.₃O₂ on Ge", "family": "amorphous insulators on silicon, germanium and other cubic channels", "design": {"channel": "Ge", "host": "Ti", "guest": "Hf", "share": 0.3, "nitrogen": 0}, "what": "one cell of amorphous Ti₀.₇Hf₀.₃O₂", "formula": "Hf10Ti24O68", "method": "Quenched from the melt with the learned potential PET-MAD, which also gave the vibrations, and relaxed with its cell in r²SCAN (our DFT code). The gap with vibrations is from one snapshot, so its difference from the gap at rest is noisy. A gap is at Γ. It passes over one filled level for every 20 anions, and up to as many empty ones that are spread over fewer than ten atoms. The number of empty levels that are passed over is 0 in r²SCAN, 1 in HSE06, and in dielectric-dependent PBE0 0 at rest and 0 in the snapshot. So those four gaps may not all end on the same level. With no empty level passed over in each, and the same filled ones, the gaps would be 3.23, 4.42, 5.00 and 5.01 eV. Our DFT code is version 0.2.0, and VASP is version 6.6.1, in our patched build r10. PET-MAD gives forces in two ways, as the gradient of its energy and by a quicker direct prediction, which needn't agree with it. This cell was quenched with the gradient, and the glasses in the method's own check against measurements with the direct forces. The optical permittivity is from r²SCAN in VASP.", "check_against_measurements": {"summary": "This method failed its check, against internal photoemission from one group on 12 channels and photoemission from seven groups on silicon. Between channels, a change in the insulator's conduction edge over the channel's valence edge was 0.68 eV off (root mean square), where 0.5 was allowed and predicting no change gives 0.70. A change of insulator was 0.69 eV off for electrons, against 0.64, and 0.87 for holes, against 0.92. Without silica, both were about twice as far off as predicting no change. Against internal photoemission, the conduction edges of insulators other than silica lay 0.5 eV too low on silicon, on average, and 0.5 eV too high on germanium. Barriers for holes were 0.7 eV too high on average, and Al₂O₃'s and HfO₂'s on silicon 0.9 to 2.3 eV too high. Nine of the alloy channels weren't compared, SiGe among them. The channel's gap, which the barrier for electrons subtracts, is unchecked, as are the density, the permittivity and the bonds.", "properties": {}}, "caveats": ["By our own rule, a cell is partly crystallised if its cations' strongest Bragg peak is over half a perfect crystal's. Glassy ones have 0.15 to 0.4 of it, and some lie between.", "The hybrid's gaps of these glasses can miss those of real films by about 2 eV either way. Silica's is 9.9 eV against a measured 8.9 (Afanas'ev and Stesmans, 2000)."], "quench_ps": 13.8, "partly_crystallised": false, "density_g_cm3": 4.89, "optical_permittivity_zz": 4.34, "gap_ev": {"r2scan": 3.227, "hse06": 4.495, "dielectric_dependent_pbe0": 5.003, "dielectric_dependent_pbe0_with_vibrations": 5.009}, "cations": {"Hf": {"anions_around": 6.5, "median_bond_angstrom": 2.127}, "Ti": {"anions_around": 5.208, "median_bond_angstrom": 1.908}}, "largest_force_left_ev_angstrom": 0.061, "structure_from_learned_potential": {"lattice_angstrom": [[11.153, 0.0, 0.0], [0.0, 11.153, 0.0], [0.0, 0.0, 11.153]], "sites_fractional": [["Hf", 0.7681, 0.5826, 0.886], ["O", 0.0766, 0.774, 0.3606], ["Ti", 0.6431, 0.818, 0.7016], ["O", 0.0706, 0.4257, 0.2951], ["Ti", 0.4418, 0.2369, 0.3522], ["O", 0.8449, 0.8621, 0.2787], ["O", 0.8419, 0.8165, 0.6225], ["Ti", 0.2333, 0.3567, 0.2669], ["O", 0.2352, 0.6156, 0.315], ["O", 0.1951, 0.9635, 0.2859], ["O", 0.2705, 0.2027, 0.3132], ["Ti", 0.3947, 0.4657, 0.697], ["O", 0.1635, 0.723, 0.9276], ["O", 0.877, 0.9698, 0.9863], ["O", 0.4571, 0.6577, 0.3905], ["Ti", 0.4427, 0.8585, 0.0542], ["Ti", 0.4485, 0.2024, 0.8188], ["Ti", 0.839, 0.2821, 0.9549], ["Hf", 0.1746, 0.7939, 0.2206], ["Hf", 0.7554, 0.0801, 0.6676], ["O", 0.3064, 0.5053, 0.9542], ["O", 0.4244, 0.7137, 0.9915], ["O", 0.5716, 0.1353, 0.6822], ["O", 0.3128, 0.2379, 0.9031], ["O", 0.7673, 0.247, 0.6], ["O", 0.46, 0.4904, 0.543], ["O", 0.6867, 0.5429, 0.0383], ["O", 0.8514, 0.568, 0.7034], ["O", 0.4938, 0.8781, 0.6937], ["Hf", 0.0588, 0.3598, 0.4895], ["O", 0.9949, 0.8756, 0.8107], ["Ti", 0.3154, 0.6519, 0.8929], ["Ti", 0.9278, 0.1285, 0.3984], ["Hf", 0.037, 0.471, 0.0995], ["O", 0.6484, 0.725, 0.5467], ["O", 0.8726, 0.3948, 0.0702], ["O", 0.3719, 0.8253, 0.2101], ["Hf", 0.6913, 0.0346, 0.9631], ["Hf", 0.2283, 0.0493, 0.4274], ["O", 0.6546, 0.9648, 0.5608], ["Ti", 0.6862, 0.1701, 0.2126], ["O", 0.0861, 0.6369, 0.1523], ["O", 0.7096, 0.9445, 0.7931], ["Ti", 0.8281, 0.3941, 0.6697], ["O", 0.9053, 0.2963, 0.4126], ["O", 0.8841, 0.5596, 0.2179], ["O", 0.741, 0.4542, 0.5256], ["O", 0.5417, 0.1269, 0.9214], ["Ti", 0.4476, 0.8148, 0.3598], ["Ti", 0.9665, 0.059, 0.8707], ["O", 0.6555, 0.5564, 0.3019], ["O", 0.7491, 0.1398, 0.3705], ["O", 0.6602, 0.6953, 0.8059], ["O", 0.5653, 0.2945, 0.4447], ["O", 0.391, 0.3941, 0.2963], ["Ti", 0.489, 0.023, 0.6059], ["O", 0.5251, 0.1643, 0.234], ["O", 0.9599, 0.0852, 0.2475], ["O", 0.7924, 0.1474, 0.8406], ["Ti", 0.7264, 0.3045, 0.434], ["Ti", 0.2715, 0.9799, 0.824], ["O", 0.4043, 0.6127, 0.7617], ["O", 0.1897, 0.3651, 0.1098], ["O", 0.265, 0.6428, 0.5553], ["O", 0.9418, 0.0636, 0.7016], ["O", 0.4065, 0.1034, 0.47], ["O", 0.1334, 0.9506, 0.5614], ["O", 0.7844, 0.3974, 0.8337], ["Ti", 0.219, 0.3783, 0.9027], ["O", 0.0685, 0.4385, 0.9265], ["Hf", 0.6067, 0.5712, 0.4692], ["Hf", 0.7606, 0.8514, 0.4403], ["O", 0.0145, 0.5391, 0.5036], ["Ti", 0.9219, 0.6594, 0.5874], ["O", 0.9793, 0.1997, 0.9561], ["Ti", 0.8983, 0.9569, 0.1651], ["O", 0.5957, 0.8654, 0.3526], ["O", 0.2471, 0.4091, 0.7386], ["O", 0.3602, 0.077, 0.7214], ["Ti", 0.3186, 0.5494, 0.4319], ["O", 0.1332, 0.0472, 0.8601], ["O", 0.8829, 0.9958, 0.4988], ["Ti", 0.2233, 0.7964, 0.5893], ["O", 0.3404, 0.8781, 0.4787], ["O", 0.3402, 0.9486, 0.9668], ["O", 0.4898, 0.3568, 0.7689], ["O", 0.5905, 0.8962, 0.0221], ["O", 0.9785, 0.3532, 0.6523], ["O", 0.0841, 0.1685, 0.4617], ["O", 0.231, 0.4029, 0.4575], ["Hf", 0.0101, 0.6115, 0.3336], ["O", 0.908, 0.6687, 0.9497], ["O", 0.7357, 0.0234, 0.1523], ["Ti", 0.0195, 0.7864, 0.9511], ["O", 0.0583, 0.7473, 0.6235], ["O", 0.7222, 0.2133, 0.0483], ["O", 0.8581, 0.6863, 0.435], ["Ti", 0.9859, 0.911, 0.6416], ["O", 0.7198, 0.3338, 0.2585], ["O", 0.2628, 0.8336, 0.7408], ["Ti", 0.7427, 0.489, 0.1817], ["O", 0.0427, 0.8656, 0.1041]]}, "structure_after_r2scan": {"lattice_angstrom": [[11.216, 0.274, 0.053], [0.274, 11.125, 0.212], [0.053, 0.212, 10.955]], "sites_fractional": [["Hf", 0.7845, 0.5668, 0.8993], ["O", 0.0872, 0.7615, 0.3657], ["Ti", 0.648, 0.8167, 0.714], ["O", 0.0648, 0.4346, 0.2876], ["Ti", 0.4369, 0.237, 0.3527], ["O", 0.8542, 0.8557, 0.2837], ["O", 0.8437, 0.8133, 0.6304], ["Ti", 0.2318, 0.3704, 0.2559], ["O", 0.258, 0.6105, 0.2874], ["O", 0.2, 0.9572, 0.2879], ["O", 0.2668, 0.2103, 0.3056], ["Ti", 0.3961, 0.4695, 0.6992], ["O", 0.1813, 0.7337, 0.9482], ["O", 0.8724, 0.9644, 0.9928], ["O", 0.4548, 0.6676, 0.3969], ["Ti", 0.451, 0.8464, 0.0473], ["Ti", 0.4411, 0.2021, 0.8244], ["Ti", 0.8333, 0.276, 0.955], ["Hf", 0.1824, 0.7877, 0.2205], ["Hf", 0.7522, 0.0776, 0.6695], ["O", 0.3103, 0.5159, 0.9165], ["O", 0.4418, 0.7064, 0.9758], ["O", 0.5672, 0.1352, 0.6876], ["O", 0.304, 0.2427, 0.9061], ["O", 0.7673, 0.2449, 0.6006], ["O", 0.4606, 0.484, 0.5392], ["O", 0.6742, 0.557, 0.0417], ["O", 0.8594, 0.5598, 0.7089], ["O", 0.4961, 0.8831, 0.7112], ["Hf", 0.0569, 0.3573, 0.4806], ["O", 0.9989, 0.8662, 0.823], ["Ti", 0.3309, 0.6693, 0.8701], ["Ti", 0.9268, 0.1303, 0.4017], ["Hf", 0.0239, 0.4907, 0.083], ["O", 0.6486, 0.7298, 0.559], ["O", 0.8641, 0.4121, 0.0461], ["O", 0.3779, 0.8213, 0.2037], ["Hf", 0.6883, 0.0326, 0.9709], ["Hf", 0.2282, 0.0488, 0.424], ["O", 0.6525, 0.9669, 0.5647], ["Ti", 0.6822, 0.1727, 0.218], ["O", 0.0737, 0.6499, 0.1527], ["O", 0.7101, 0.9446, 0.8011], ["Ti", 0.8271, 0.3894, 0.6676], ["O", 0.9011, 0.2994, 0.4084], ["O", 0.8737, 0.5626, 0.2104], ["O", 0.7333, 0.4543, 0.5299], ["O", 0.5358, 0.1264, 0.9324], ["Ti", 0.4488, 0.8233, 0.358], ["Ti", 0.9661, 0.0521, 0.8763], ["O", 0.6518, 0.5636, 0.3116], ["O", 0.7495, 0.1429, 0.3762], ["O", 0.6798, 0.6932, 0.8194], ["O", 0.562, 0.2873, 0.4449], ["O", 0.3912, 0.3961, 0.2926], ["Ti", 0.4876, 0.0256, 0.6136], ["O", 0.5219, 0.165, 0.234], ["O", 0.9571, 0.0869, 0.249], ["O", 0.7903, 0.1458, 0.844], ["Ti", 0.7192, 0.3084, 0.4353], ["Ti", 0.271, 0.9697, 0.8177], ["O", 0.4217, 0.6241, 0.7376], ["O", 0.1899, 0.394, 0.0975], ["O", 0.2604, 0.6377, 0.5404], ["O", 0.9387, 0.0559, 0.7067], ["O", 0.4018, 0.1019, 0.47], ["O", 0.1306, 0.9447, 0.5613], ["O", 0.7737, 0.3914, 0.8298], ["Ti", 0.2169, 0.3891, 0.889], ["O", 0.0642, 0.4414, 0.9105], ["Hf", 0.6017, 0.5823, 0.4806], ["Hf", 0.7584, 0.8546, 0.4451], ["O", 0.0116, 0.5374, 0.5006], ["Ti", 0.9276, 0.6551, 0.5954], ["O", 0.9738, 0.1893, 0.9656], ["Ti", 0.901, 0.9588, 0.1697], ["O", 0.5979, 0.8666, 0.3533], ["O", 0.248, 0.4114, 0.7196], ["O", 0.354, 0.0806, 0.7238], ["Ti", 0.324, 0.5416, 0.4192], ["O", 0.1327, 0.0402, 0.8555], ["O", 0.8805, 0.9948, 0.5045], ["Ti", 0.2228, 0.7886, 0.584], ["O", 0.3409, 0.8782, 0.4829], ["O", 0.3463, 0.9441, 0.96], ["O", 0.4893, 0.3536, 0.7746], ["O", 0.5969, 0.8904, 0.0313], ["O", 0.9773, 0.3426, 0.6472], ["O", 0.0825, 0.1666, 0.4603], ["O", 0.2267, 0.4058, 0.4476], ["Hf", 0.992, 0.6197, 0.3292], ["O", 0.9297, 0.6441, 0.9628], ["O", 0.7341, 0.0241, 0.1626], ["Ti", 0.0299, 0.776, 0.9684], ["O", 0.061, 0.7405, 0.6314], ["O", 0.7175, 0.2167, 0.0515], ["O", 0.8523, 0.6868, 0.4423], ["Ti", 0.9852, 0.9036, 0.6472], ["O", 0.7144, 0.3379, 0.2553], ["O", 0.2671, 0.8163, 0.7418], ["Ti", 0.7315, 0.497, 0.1847], ["O", 0.0482, 0.8742, 0.1078]]}, "run_times": ["r²SCAN and HSE06 on the channel's crystal in our DFT code (8 atoms): 44 s on 16 vCPUs (Intel Xeon).", "melt and quench of the insulator on the channel with PET-MAD, 10 runs (233 atoms): 431 to 1,116 s each on 16 vCPUs (AMD EPYC, Intel Xeon).", "r²SCAN relaxation of the stack in our DFT code, 10 runs (233 atoms): 306 to 516 s each on 16 vCPUs (AMD EPYC, Intel Xeon).", "melt, quench and vibrations of the glass with PET-MAD, on its energy's gradient, 6 runs (102 atoms): 4,078 to 4,319 s each on 4 vCPUs (AMD EPYC).", "r²SCAN relaxation of the glass in our DFT code, 6 runs (102 atoms): 180 to 432 s each on 16 vCPUs (AMD EPYC).", "levels of the glass in our DFT code, once with HSE06 and twice with dielectric-dependent PBE0, 6 runs (102 atoms): 377 to 1,117 s each on 16 vCPUs (AMD EPYC, Intel Xeon)."]}